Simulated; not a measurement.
{"formula": "C12H14CoLiN10O2", "space_group": "C2/c", "property": "band gap under pressure", "method": {"name": "r²SCAN+rVV10, from cells of slightly less and more volume with the shape and atoms relaxed, at 0 K", "program": "dft", "known_error": "In our tests of r²SCAN on nine mostly stiff crystals without moments, the gap's dE/d ln V was on average 1.0 eV from the measured one and its dE/dP 7 meV per GPa, though a soft crystal's error per GPa can be many times that."}, "notes": ["Its molecules, chains or layers are only weakly bound to one another, so the modulus, and any slope per GPa, is rough.", "The remaining notes are on the crystal's structure and ground state.", "The gap in r²SCAN+rVV10 is typically 20 to 30% too narrow, by our tests."], "values": {"gap_slope_with_pressure_meV_per_GPa": -82.7, "gap_slope_with_log_volume_eV": 1.13, "least_direct_gap_slope_with_log_volume_eV": 1.13, "hydrostatic_bulk_modulus_GPa": 13.7}, "structure": {"cell": {"a": 15.427, "b": 7.603, "c": 16.709, "beta": 113.52}, "sites": [["Li", "4e", 0, 0.3596, 0.25], ["Co", "4a", 0, 0, 0], ["C", "8f", 0.0094, 0.1479, 0.0924], ["C", "8f", 0.0194, 0.1871, 0.9366], ["C", "8f", 0.1308, 0.033, 0.5493], ["C", "8f", 0.1555, 0.4731, 0.5825], ["C", "8f", 0.189, 0.0348, 0.3482], ["C", "8f", 0.2273, 0.0534, 0.2881], ["O", "8f", 0.106, 0.4777, 0.7948], ["N", "8f", 0.0136, 0.2326, 0.1517], ["N", "8f", 0.0342, 0.3004, 0.8972], ["N", "8f", 0.1763, 0.4521, 0.6671], ["N", "8f", 0.2126, 0.048, 0.5777], ["N", "8f", 0.2365, 0.4824, 0.5722], ["H", "8f", 0.0813, 0.4004, 0.8283], ["H", "8f", 0.0861, 0.4817, 0.5311], ["H", "8f", 0.1167, 0.0334, 0.3416], ["H", "8f", 0.1294, 0.4443, 0.6968], ["H", "8f", 0.1671, 0.4829, 0.3382], ["H", "8f", 0.1948, 0.0694, 0.2185], ["H", "8f", 0.2431, 0.4884, 0.5136]], "relaxed_in": "r²SCAN+rVV10", "starting_structure": "a measured one from the Crystallography Open Database"}, "ground_state": {"method": "r²SCAN+rVV10", "program": "dft", "energy_above_hull_meV_per_atom": 202, "band_gap_eV": 4.7, "magnetic_order": "none"}, "notes_on_the_results": {"notes": ["With 2% less and more volume (steps of 0.02 in ln V), and the shape and atoms relaxed, the pressure changes by +0.28 and −0.26 GPa, which is a bulk modulus of 13.7 GPa. Each 1% of volume changes a by 0.18%, b by 0.88% and c by −0.15%, and the angles too.", "The r²SCAN+rVV10 gap changes by −24 meV when squeezed and by +22 meV when stretched, so dE/d ln V is 1.13 eV and dE/dP is −82.7 meV per GPa.", "The gap stays direct, so the least direct gap has nearly the same slope."]}, "run_times": {"this_property": ["r²SCAN+rVV10 relaxation in a fixed cell, 7 runs (80 atoms, 50 k-points): from 20 s (1 step) to 4.6 min (9 steps) on 16 vCPUs, summing to 11 min.", "r²SCAN+rVV10 single point with band energies, 3 runs (80 atoms, 15 k-points): from 16 s to 30 s (both of those: bands at 32 k-points) on 16 vCPUs, summing to 75 s.", "Together these used 3.3 vCPU-hours."]}}